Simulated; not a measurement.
{"subject": "A step of wet etching: the Si–Si bond of Si(AsH₂)(SiH₃)(OH)–SiH₃, attacked in water by H₂O₂, as an oxidant, with 3 further water molecules", "context": "The cluster is a free molecule that stands for one site of silicon with arsenic, with no lattice to hold it. The etchant is met in peroxide baths. Clusters and etchants are crossed systematically, so this needn't be a workable etch, and one step's rate isn't a film's etch rate.", "cluster_smiles": "O[Si:1]([SiH3])([AsH2])[SiH3:2]", "etchant_smiles": "[OH:3][OH:4]", "numbered_atoms": "1 is the centre, 2 leaves it, and 3 or an atom like it attacks, and parts from 4. Protons on N, O, S and halogens are free to move, so the names are of the starting forms.", "total_charge": 0, "method": {"search": "A learned potential (OrbMol-v2), with a correction for the solvent that we fitted to DFT, searched at random for the complexes, intermediates and saddles, with protons passing directly or by way of the other molecules. It kept only paths on which the named etchant breaks the named bond, though a water may bind the centre too, and which leave the cluster's other bonds whole. So an attack by another of the molecules, on another bond or on a capping group may be faster. Most of that search ran on a quicker network that we taught to copy the potential, which then refined the lowest. All structures are closed shells, so no path by way of radicals, or of the solid's own electrons and holes, was searched.", "structures_and_vibrations": "B3LYP-D4 in PySCF, in a C-PCM continuum of water with SMD's radii (but at least 2 Å for metals), then converged the lowest candidates, followed each saddle downhill to both its ends by relaxations in short steps, and gave the vibrations, by differences of its forces. Its basis is def2-SVP on H to F, and def2-TZVP on heavier atoms without the main groups' f functions, with diffuse functions on N, chalcogens and halogens. Every structure, vibration and energy here is from DFT or beyond. ", "energies": "Final energies are single points by PySCF, in the def2-TZVPD basis with density fitting, in SMD's continuum of water at 25 °C, with SMD18's radii for Br and I and at least 2 Å for each metal. Elements past Kr have def2's scalar-relativistic core potentials, and there is no other relativity, no spin–orbit coupling and no counterpoise correction. The second continuum is C-PCM, with 1.2 times the van der Waals radii (1.32 Å for H, and at least 2.4 Å for metals) and no surface tensions. The values in a vacuum are on the same structures. There most ions with two or more negative charges don't bind their last electrons, which only the basis holds in. CCSD(T) is a composite estimate of its basis limit in a vacuum, with ωB97M-V's solvation energy added: Hartree–Fock in quadruple zeta, MP2's correlation extrapolated from triple and quadruple zeta (both by PySCF), and Psi4's DLPNO-CCSD(T) less its local MP2 in triple zeta, with its normal cut-offs, but for a tight one on pairs and looser ones on triples. The bases are jun-cc-pV(n+d)Z for H, B to F and Al to Cl, cc-pwCVnZ for the d block, and aug-cc-pwCVnZ less its highest diffuse shell for the heavier p block, with core potentials from Cu on. The d block's outer cores and the heavier p block's d shells are correlated, and other cores are frozen. On 14 small reactions of ours, the local approximation was 0.014 eV (0.6% of their mean size) from canonical CCSD(T) on average, and at most 0.04 eV (3%), and bound every complex a little too weakly.", "charges_and_bond_orders": "Charges, Wiberg's bond orders (both in intrinsic atomic orbitals) and frontier levels are ωB97M-V's in SMD. Atoms are numbered by their lines in that point's own structure, and angles are in degrees.", "free_energies": "A free energy adds to each method's energy the zero-point and thermal terms of a rigid rotor and harmonic oscillator, with Grimme's free-rotor entropy for soft modes, at 1 mol/L. Each state is the lowest arrangement that was found for it, with no symmetry number or entropy of conformers, so values are for one bond. Changes of conformer and of hydrogen bonds, the moves of protons away from an intermediate's centre or within the reactants' and products' complexes, and a metal's uptake of water are all taken to be fast.", "barriers_and_rates": "The barrier is the largest rise in free energy along the path, from the separate reactants, their complex, or any intermediate that is reached before that rise's top. B3LYP-D4, with estimated thermal terms, judges which minima off the path are so reached. But where such a minimum seemed deep enough to raise the barrier, and its way in lay within about 30 kJ/mol of that top, ωB97M-V at 25 °C settles it for all methods. Every method's barrier is along the path that is lowest by ωB97M-V, which needn't be its own lowest. Rates are Eyring's, with no tunnelling or recrossing. The continuum is that of pure water at 25 °C at every temperature, which is a rough stand-in for a hot or concentrated bath, and its own entropy is counted in the energy. Bringing molecules together costs a gas's entropy here, so a barrier from the separate reactants probably grows too fast with temperature, by roughly 15 kJ/mol in 100 K, and these rates give no reliable activation energy."}, "known_errors": "These calculations missed their check against measurements, in every method. On 31 measured rates of molecules in water, ωB97M-V's barriers are 13 kJ/mol (17%) off on average, which is over a hundredfold in rate. It orders 49 of 53 clearly different pairs of molecules' rates rightly, but its differences are about as far off as the measured ones are large. Against 19 etch rates of Si, Ge and their compounds, each taken as one site's barrier, it's 27 kJ/mol (30%) off, and orders only 16 of 21 clear pairs rightly, so it doesn't predict selectivities. Its 22 activation energies are 30 kJ/mol (51%) too low on average. No molecule tested an oxidation, fluoride's attack on Si, or any bond of Si or Ge but Si–O, and nothing tested HfO₂, ZrO₂, a low-k film or any III–V compound but AlN. For Si–Si and Si–H bonds, ωB97M-V's barriers are 4 kJ/mol (5%) off on average against five etch rates of silicon, in baths with no oxidant. In our oxidations by peroxides, ωB97M-V is on average 14 kJ/mol (about 12% of the barrier) above CCSD(T) at 100 highest saddles whose O–O is over 1.7 Å, by up to 49, but on average level with it at 292 shorter ones. So a barrier with a long O–O is probably too high, and its choice between two mechanisms with unlike O–O lengths is unreliable. The products' complex is the lowest oxidised form that was found, which may lie further steps beyond the last saddle. In our own tests, three new searches in place of the one, with an earlier and less thorough way of following them up, moved 102 barriers by 4 kJ/mol (6%) on average, 13 of them by over 10, and by at most 26. Converging and vibrating the structures again in a triple-zeta basis on every atom moved 21 smaller cases' barriers by 1.2 kJ/mol (1.4%) on average, and by at most 4. The forces leave out the grid's response. Adding it, on a finer grid, moved 34 structures' free energies by 0.3 kJ/mol on average (0.4% of a typical barrier), and by at most 3.", "separate_reactants": {"about": "The zero of every level is the cluster alone at 1 mol/L, and the etchant together with its waters at 1 mol/L, each in the continuum.", "cluster": {"centre": "Si2", "centre's_charge": 0.63, "centre's_neighbours": [{"atoms": "Si2–Si4", "group": "SiH₃, which leaves", "length_ang": 2.354, "bond_order": 0.95, "charge": 0.35}, {"atoms": "Si2–O1", "group": "OH", "length_ang": 1.679, "bond_order": 0.74, "charge": -0.9, "hydrogen_bonds_accepted": 0, "angle_from_the_leaving_atom": 111}, {"atoms": "Si2–Si3", "group": "SiH₃", "length_ang": 2.343, "bond_order": 0.96, "charge": 0.38, "angle_from_the_leaving_atom": 112}, {"atoms": "Si2–As5", "group": "AsH₂", "length_ang": 2.394, "bond_order": 0.95, "charge": -0.07, "angle_from_the_leaving_atom": 107}], "highest_filled_eV": -8.806, "lowest_empty_eV": 0.796}, "etchant_with_its_waters": {"molecules": "H₂O₂ + 3 H₂O", "highest_filled_eV": -10.452}}, "mechanism": "oxidation in several steps", "lowest_path_found": [{"point": "the reactants' complex", "molecules": "AsSi₃H₉O + H₂O₂ + 3 H₂O", "free_energy_at_25_C_kJ_per_mol": {"ωB97M-V": 22.5, "PBE0-D3(BJ)": 15.2, "r²SCAN-D4": 17.3, "LC-ωPBE-D3(BJ)": 19.5, "ωB97M-V in C-PCM": 29.0}, "energy_without_thermal_terms_by_ωB97M-V_kJ_per_mol": -37.6, "centre": "Si2", "centre's_charge": 0.61, "centre's_neighbours": [{"atoms": "Si2–Si5", "group": "SiH₃, which leaves", "length_ang": 2.347, "bond_order": 0.97, "charge": 0.38}, {"atoms": "Si2–O1", "group": "OH", "length_ang": 1.675, "bond_order": 0.74, "charge": -0.88, "hydrogen_bonds_accepted": 1, "angle_from_the_leaving_atom": 107}, {"atoms": "Si2–Si3", "group": "SiH₃", "length_ang": 2.35, "bond_order": 0.95, "charge": 0.36, "angle_from_the_leaving_atom": 112}, {"atoms": "Si2–As4", "group": "AsH₂", "length_ang": 2.394, "bond_order": 0.94, "charge": -0.08, "angle_from_the_leaving_atom": 108}]}, {"point": "saddle 1", "what": "Between the two ends of its descents, Si2–O7 forms and H21 moves from O7 to O10.", "unstable_mode_per_cm": "430i", "that_mode_mostly_changes": ["O7–H21", "O10–H21"], "free_energy_at_25_C_kJ_per_mol": {"ωB97M-V": 69.5, "PBE0-D3(BJ)": 65.8, "r²SCAN-D4": 54.0, "LC-ωPBE-D3(BJ)": 71.2, "ωB97M-V in C-PCM": 66.3}, "energy_without_thermal_terms_by_ωB97M-V_kJ_per_mol": 18.4, "note": "By ωB97M-V, with the thermal terms, it lies under a neighbouring minimum, and so is no barrier from that side.", "centre": "Si2", "centre's_charge": 0.73, "centre's_neighbours": [{"atoms": "Si2–Si5", "group": "SiH₃, which leaves", "length_ang": 2.358, "bond_order": 0.93, "charge": 0.34}, {"atoms": "Si2–O1", "group": "OH", "length_ang": 1.715, "bond_order": 0.67, "charge": -0.85, "hydrogen_bonds_accepted": 1, "angle_from_the_leaving_atom": 122}, {"atoms": "Si2–Si3", "group": "SiH₃", "length_ang": 2.348, "bond_order": 0.94, "charge": 0.35, "angle_from_the_leaving_atom": 117}, {"atoms": "Si2–As4", "group": "AsH₂", "length_ang": 2.533, "bond_order": 0.75, "charge": -0.26, "angle_from_the_leaving_atom": 92}, {"atoms": "Si2–O7", "group": "O(O)", "length_ang": 2.002, "bond_order": 0.33, "charge": -0.47, "hydrogen_bonds_accepted": 1, "angle_from_the_leaving_atom": 86}], "other_changing_bonds": [{"atoms": "O7–H21", "length_ang": 1.261, "bond_order": 0.37}, {"atoms": "O10–H21", "length_ang": 1.162, "bond_order": 0.47}]}, {"point": "intermediate 1", "what": "an adduct", "molecules": "AsSi₃H₁₀O₃⁻ + H₃O⁺ + 2 H₂O", "free_energy_at_25_C_kJ_per_mol": {"ωB97M-V": 81.7, "PBE0-D3(BJ)": 78.1, "r²SCAN-D4": 64.3, "LC-ωPBE-D3(BJ)": 88.9, "ωB97M-V in C-PCM": 81.5}, "energy_without_thermal_terms_by_ωB97M-V_kJ_per_mol": 14.2, "centre": "Si2", "centre's_charge": 0.83, "centre's_neighbours": [{"atoms": "Si2–Si5", "group": "SiH₃, which leaves", "length_ang": 2.353, "bond_order": 0.93, "charge": 0.33}, {"atoms": "Si2–O1", "group": "OH", "length_ang": 1.723, "bond_order": 0.64, "charge": -0.83, "hydrogen_bonds_accepted": 1, "angle_from_the_leaving_atom": 118}, {"atoms": "Si2–Si3", "group": "SiH₃", "length_ang": 2.358, "bond_order": 0.91, "charge": 0.32, "angle_from_the_leaving_atom": 120}, {"atoms": "Si2–As4", "group": "AsH₂", "length_ang": 2.632, "bond_order": 0.63, "charge": -0.34, "angle_from_the_leaving_atom": 89}, {"atoms": "Si2–O6", "group": "O(O)", "length_ang": 1.828, "bond_order": 0.47, "charge": -0.54, "hydrogen_bonds_accepted": 1, "angle_from_the_leaving_atom": 95}]}, {"point": "saddle 2", "what": "Between the two ends of its descents, H22 moves from O8 to O1.", "unstable_mode_per_cm": "577i", "that_mode_mostly_changes": ["O1–H22", "O8–H22"], "free_energy_at_25_C_kJ_per_mol": {"ωB97M-V": 79.8, "PBE0-D3(BJ)": 74.8, "r²SCAN-D4": 61.5, "LC-ωPBE-D3(BJ)": 82.3, "ωB97M-V in C-PCM": 83.4}, "energy_without_thermal_terms_by_ωB97M-V_kJ_per_mol": 27.7, "note": "By ωB97M-V, with the thermal terms, it lies under a neighbouring minimum, and so is no barrier from that side.", "centre": "Si2", "centre's_charge": 0.79, "centre's_neighbours": [{"atoms": "Si2–Si5", "group": "SiH₃, which leaves", "length_ang": 2.36, "bond_order": 0.91, "charge": 0.34}, {"atoms": "Si2–O1", "group": "OH", "length_ang": 1.751, "bond_order": 0.59, "charge": -0.77, "hydrogen_bonds_accepted": 1, "angle_from_the_leaving_atom": 121}, {"atoms": "Si2–Si3", "group": "SiH₃", "length_ang": 2.35, "bond_order": 0.93, "charge": 0.34, "angle_from_the_leaving_atom": 123}, {"atoms": "Si2–As4", "group": "AsH₂", "length_ang": 2.587, "bond_order": 0.66, "charge": -0.31, "angle_from_the_leaving_atom": 92}, {"atoms": "Si2–O7", "group": "O(O)", "length_ang": 1.832, "bond_order": 0.47, "charge": -0.54, "hydrogen_bonds_accepted": 1, "angle_from_the_leaving_atom": 86}], "other_changing_bonds": [{"atoms": "O1–H22", "length_ang": 1.22, "bond_order": 0.4}, {"atoms": "O8–H22", "length_ang": 1.195, "bond_order": 0.43}]}, {"point": "intermediate 2", "what": "an adduct", "molecules": "AsSi₃H₁₁O₃ + 3 H₂O", "free_energy_at_25_C_kJ_per_mol": {"ωB97M-V": 74.5, "PBE0-D3(BJ)": 76.7, "r²SCAN-D4": 66.3, "LC-ωPBE-D3(BJ)": 81.8, "ωB97M-V in C-PCM": 71.7}, "energy_without_thermal_terms_by_ωB97M-V_kJ_per_mol": 16.4, "centre": "Si2", "centre's_charge": 0.74, "centre's_neighbours": [{"atoms": "Si2–Si5", "group": "SiH₃, which leaves", "length_ang": 2.355, "bond_order": 0.93, "charge": 0.33}, {"atoms": "Si2–O1", "group": "OH₂", "length_ang": 1.971, "bond_order": 0.36, "charge": -0.72, "hydrogen_bonds_accepted": 0, "angle_from_the_leaving_atom": 89}, {"atoms": "Si2–Si3", "group": "SiH₃", "length_ang": 2.35, "bond_order": 0.94, "charge": 0.33, "angle_from_the_leaving_atom": 118}, {"atoms": "Si2–As4", "group": "AsH₂", "length_ang": 2.537, "bond_order": 0.71, "charge": -0.24, "angle_from_the_leaving_atom": 92}, {"atoms": "Si2–O6", "group": "O(O)", "length_ang": 1.734, "bond_order": 0.66, "charge": -0.55, "hydrogen_bonds_accepted": 0, "angle_from_the_leaving_atom": 121}]}, {"point": "saddle 3", "what": "Between the two ends of its descents, Si5–O7 forms, Si2–Si5 breaks, O6–O7 breaks, H11 moves from O10 to O9, H25 moves from O9 to O6 and H27 moves from O1 to O10.", "unstable_mode_per_cm": "357i", "that_mode_mostly_changes": ["O6–O7", "Si5–O7"], "free_energy_at_25_C_kJ_per_mol": {"ωB97M-V": 93.0, "PBE0-D3(BJ)": 83.7, "r²SCAN-D4": 54.4, "LC-ωPBE-D3(BJ)": 110.7, "ωB97M-V in C-PCM": 90.9}, "energy_without_thermal_terms_by_ωB97M-V_kJ_per_mol": 39.4, "centre": "Si2", "centre's_charge": 0.8, "centre's_neighbours": [{"atoms": "Si2–Si5", "group": "SiH₃, which leaves", "length_ang": 2.469, "bond_order": 0.7, "charge": 0.29}, {"atoms": "Si2–O1", "group": "OH₂", "length_ang": 1.888, "bond_order": 0.4, "charge": -0.72, "hydrogen_bonds_accepted": 0, "angle_from_the_leaving_atom": 166}, {"atoms": "Si2–Si3", "group": "SiH₃", "length_ang": 2.353, "bond_order": 0.92, "charge": 0.32, "angle_from_the_leaving_atom": 96}, {"atoms": "Si2–As4", "group": "AsH₂", "length_ang": 2.406, "bond_order": 0.9, "charge": -0.12, "angle_from_the_leaving_atom": 96}, {"atoms": "Si2–O7", "group": "O(O)", "length_ang": 1.711, "bond_order": 0.67, "charge": -0.57, "hydrogen_bonds_accepted": 0, "angle_from_the_leaving_atom": 72}], "other_changing_bonds": [{"atoms": "O1–H27", "length_ang": 1.021, "bond_order": 0.66}, {"atoms": "Si5–O7", "length_ang": 2.533, "bond_order": 0.14}, {"atoms": "O6–O7", "length_ang": 1.601, "bond_order": 0.82}, {"atoms": "O10–H27", "length_ang": 1.568, "bond_order": 0.17}]}, {"point": "the products' complex", "molecules": "AsSi₃H₉O₂ + 4 H₂O", "free_energy_at_25_C_kJ_per_mol": {"ωB97M-V": -504.2, "PBE0-D3(BJ)": -481.4, "r²SCAN-D4": -495.4, "LC-ωPBE-D3(BJ)": -493.0, "ωB97M-V in C-PCM": -505.9}, "energy_without_thermal_terms_by_ωB97M-V_kJ_per_mol": -569.2, "centre": "Si2", "centre's_charge": 1.16, "centre's_neighbours": [{"atoms": "Si2–Si5", "group": "SiH₃(O), which leaves", "length_ang": 3.128, "bond_order": 0, "charge": 1.01}, {"atoms": "Si2–O1", "group": "OH", "length_ang": 1.64, "bond_order": 0.81, "charge": -0.92, "hydrogen_bonds_accepted": 0}, {"atoms": "Si2–Si3", "group": "SiH₃", "length_ang": 2.346, "bond_order": 0.92, "charge": 0.34}, {"atoms": "Si2–As4", "group": "AsH₂", "length_ang": 2.38, "bond_order": 0.9, "charge": -0.11}, {"atoms": "Si2–O7", "group": "O(Si)", "length_ang": 1.665, "bond_order": 0.68, "charge": -1.01, "hydrogen_bonds_accepted": 1}]}], "barrier": {"at_25_C_kJ_per_mol": {"ωB97M-V": 93.0, "PBE0-D3(BJ)": 83.7, "r²SCAN-D4": 66.3, "LC-ωPBE-D3(BJ)": 110.7, "ωB97M-V in C-PCM": 90.9}, "range_over_the_methods_kJ_per_mol": 44.4, "that_range_as_percent_of_ωB97M-V's_barrier": 48, "by_ωB97M-V_it_runs": "from the separate reactants to saddle 3", "its_parts_by_ωB97M-V_kJ_per_mol": {"energy_in_a_vacuum": -10.0, "the_continuum": 49.4, "zero_point_energy": -0.3, "thermal_enthalpy": 0.4, "minus_T_times_entropy": 53.5}, "the_same_rise_by_the_structures'_B3LYP-D4_kJ_per_mol": 84.5}, "rates": [{"celsius": 25, "barrier_by_ωB97M-V_kJ_per_mol": 93.0, "log10_of_the_rate_per_second_with_1_mol_per_L_of_etchant": {"ωB97M-V": -3.5, "PBE0-D3(BJ)": -1.9, "r²SCAN-D4": 1.2, "LC-ωPBE-D3(BJ)": -6.6, "ωB97M-V in C-PCM": -3.1}, "log10_of_the_dilute_rate_constant_from_the_separate_reactants_by_ωB97M-V_L_per_mol_s": -3.5}, {"celsius": 80, "barrier_by_ωB97M-V_kJ_per_mol": 103.6, "log10_of_the_rate_per_second_with_1_mol_per_L_of_etchant": {"ωB97M-V": -2.4, "PBE0-D3(BJ)": -1.1, "r²SCAN-D4": 1.6, "LC-ωPBE-D3(BJ)": -5.1, "ωB97M-V in C-PCM": -2.1}}], "net_reaction": {"about": "That bond's reaction with the neutral reagent, between separate molecules in the continuum with no explicit water, each at 1 mol/L but for water, which is pure. The path's own products may differ from these, as by taking up water. Against eight measured equilibria, ωB97M-V's net reactions are 28 kJ/mol (109%) too favourable for the four in which HF replaces a borate's OH, and 6 (47%) off on average for the rest.", "smiles": "OO + O[Si]([SiH3])([SiH3])[AsH2] >> O + O[Si]([SiH3])([AsH2])O[SiH3]", "free_energy_at_25_C_kJ_per_mol": {"ωB97M-V": -522.8, "PBE0-D3(BJ)": -494.9, "r²SCAN-D4": -509.8, "LC-ωPBE-D3(BJ)": -511.7, "CCSD(T)": -531.1, "ωB97M-V in C-PCM": -525.1}, "energy_without_thermal_terms_by_ωB97M-V_kJ_per_mol": -540.4}, "other_saddles_or_held_points": {"about": "These are the structures' own B3LYP-D4 energies, with no thermal terms, above the reactants' complex. None is on the paths above.", "list": [{"between": ["the products' complex", "a side reaction's product"], "is_a_saddle": true, "energy_kJ_per_mol": 77.7, "changing_bonds_ang": ["O–Si 1.89", "O–H 1.03", "Si–Si 2.46", "Si–O 2.49", "O–O 1.62", "O–H 1.54"]}, {"between": ["the reactants' complex", "intermediate 2"], "is_a_saddle": true, "energy_kJ_per_mol": 81.5, "changing_bonds_ang": ["O–H 1.57", "Si–O 1.86", "O–H 1.55", "O–H 1.22", "O–H 1.02", "O–H 1.20", "O–H 1.02"]}, {"between": ["the products' complex", "intermediate 1"], "is_a_saddle": true, "energy_kJ_per_mol": 82.9, "changing_bonds_ang": ["Si–Si 2.42", "Si–O 2.57", "O–O 1.65", "O–H 1.52", "O–H 1.03"]}, {"between": ["the reactants' complex", "the products' complex"], "is_a_saddle": true, "energy_kJ_per_mol": 97.3, "changing_bonds_ang": ["Si–Si 2.46", "Si–O 1.98", "Si–O 2.57", "O–O 1.70", "O–H 1.05", "O–H 1.50"]}]}, "starts_in_the_search": 25905, "series": ["Si(SiH₃)(OH)R–SiH₃, in which what changes is the group R on the centre", "Si(AsH₂)(SiH₃)(OH)–SiH₃ with each etchant"], "structures_ang": {"the separate cluster": ["O -0.604 0.955 -1.880", "Si -0.245 0.075 -0.496", "Si -0.533 1.563 1.290", "Si 1.954 -0.762 -0.576", "As -1.723 -1.800 -0.321", "H -0.540 0.503 -2.735", "H 0.369 2.744 1.198", "H -0.238 0.842 2.557", "H -1.940 2.046 1.335", "H 2.278 -1.454 0.701", "H 2.108 -1.738 -1.690", "H 2.938 0.335 -0.781", "H -1.033 -2.283 0.953", "H -2.791 -1.025 0.446"], "the reactants' complex": ["O -0.980 0.981 0.013", "Si -0.581 -0.247 1.079", "Si -2.533 -1.250 1.921", "As 0.755 -1.883 -0.049", "Si 0.730 0.713 2.773", "O 0.872 2.674 -0.955", "O 1.580 1.900 -1.943", "O 3.367 0.511 -0.503", "O 0.200 -0.132 -3.251", "O -2.269 0.173 -2.156", "H -1.537 0.710 -0.776", "H -3.322 -1.827 0.798", "H -3.400 -0.284 2.651", "H -2.165 -2.350 2.852", "H 0.734 -2.828 1.148", "H -0.432 -2.554 -0.729", "H 0.020 1.849 3.421", "H 1.021 -0.317 3.806", "H 2.020 1.212 2.228", "H 0.184 2.038 -0.615", "H 2.277 1.427 -1.405", "H 2.887 -0.330 -0.386", "H 3.432 0.877 0.394", "H 0.586 -0.945 -2.889", "H 0.666 0.594 -2.773", "H -2.686 -0.690 -2.011", "H -1.424 -0.021 -2.641"], "saddle 1": ["O -1.511 -0.171 0.548", "Si -0.872 -0.331 -1.035", "Si -0.894 -2.428 -2.089", "As -2.984 0.432 -2.207", "Si 0.407 1.374 -2.045", "O 0.564 -1.818 0.986", "O 0.794 -0.811 -0.034", "O -0.452 1.832 2.133", "O 3.229 -0.189 3.216", "O 1.856 0.945 1.253", "H -2.478 -0.096 0.567", "H 0.253 -3.322 -1.769", "H -2.145 -3.168 -1.760", "H -0.895 -2.209 -3.563", "H -3.092 1.753 -1.444", "H -3.932 -0.287 -1.246", "H 0.046 2.687 -1.441", "H 0.051 1.428 -3.489", "H 1.885 1.230 -1.948", "H -0.270 -1.491 1.386", "H 1.380 0.098 0.615", "H -0.933 1.167 1.584", "H -0.720 2.695 1.780", "H 4.190 -0.092 3.122", "H 3.077 -1.148 3.217", "H 1.058 1.395 1.671", "H 2.389 0.526 1.993"], "intermediate 1": ["O 0.807 -1.101 -0.173", "Si 0.042 0.117 -1.122", "Si 0.937 2.289 -1.320", "As 1.508 -0.527 -3.211", "Si -1.889 -0.469 -2.333", "O -0.860 0.695 0.359", "O -1.789 -0.316 0.872", "O -0.961 -1.842 3.027", "O 1.326 -0.920 2.316", "O 0.536 1.502 2.535", "H 1.435 -1.642 -0.676", "H 0.571 3.282 -0.269", "H 2.426 2.225 -1.357", "H 0.488 2.849 -2.626", "H 0.996 -1.966 -3.307", "H 2.755 -0.947 -2.429", "H -2.072 -1.949 -2.341", "H -1.742 -0.051 -3.756", "H -3.163 0.125 -1.835", "H -1.280 -1.515 3.882", "H -2.631 0.173 0.884", "H 0.495 -1.367 2.717", "H -1.395 -1.275 2.347", "H 1.178 -1.017 1.298", "H 1.148 2.216 2.298", "H -0.028 1.353 1.731", "H 1.163 0.079 2.487"], "saddle 2": ["O -0.638 -0.277 0.871", "Si 0.120 -0.324 -0.708", "Si 0.151 -2.415 -1.781", "As -2.181 0.191 -1.772", "Si 1.075 1.619 -1.649", "O 1.755 -1.742 1.009", "O 1.717 -0.549 0.160", "O 0.112 1.197 2.631", "O -3.202 -0.795 1.322", "O 2.609 1.254 1.948", "H -1.614 -0.473 0.981", "H 1.468 -3.111 -1.813", "H -0.824 -3.339 -1.133", "H -0.297 -2.247 -3.193", "H -1.662 0.580 -3.154", "H -2.278 1.641 -1.302", "H 0.342 2.815 -1.148", "H 0.906 1.574 -3.127", "H 2.524 1.859 -1.382", "H 1.062 -1.553 1.670", "H 2.407 0.628 1.201", "H -0.272 0.476 1.758", "H 1.103 1.338 2.446", "H -3.650 -0.779 0.459", "H -3.320 -1.704 1.644", "H -0.321 2.063 2.537", "H 2.909 2.073 1.526"], "intermediate 2": ["O -0.015 -0.527 -1.190", "Si -0.725 -0.372 0.642", "Si 1.228 -1.347 1.513", "As -1.767 0.143 2.897", "Si -2.512 -1.783 0.039", "O -0.848 1.352 0.510", "O -0.335 2.070 -0.658", "O 2.401 0.433 -1.607", "O 2.223 2.379 0.334", "O -1.790 0.264 -2.993", "H -0.624 -0.199 -1.915", "H 2.159 -1.947 0.514", "H 0.861 -2.417 2.478", "H 1.996 -0.310 2.259", "H -0.503 0.728 3.524", "H -1.500 -1.246 3.476", "H -2.761 -2.743 1.150", "H -3.754 -0.975 -0.126", "H -2.327 -2.573 -1.210", "H 0.903 -0.152 -1.375", "H 0.572 2.304 -0.344", "H 2.501 1.122 -0.910", "H 3.085 -0.229 -1.418", "H 2.299 2.062 1.249", "H 2.715 3.215 0.307", "H -1.576 1.110 -3.419", "H -1.905 -0.361 -3.726"], "saddle 3": ["O 0.119 0.503 1.179", "Si 0.508 -0.654 -0.261", "Si 2.831 -0.495 0.082", "As -0.648 -2.424 0.886", "Si 0.632 -1.812 -2.438", "O -0.927 1.722 -0.991", "O -0.290 0.318 -1.423", "O 1.273 2.853 1.073", "O -3.421 0.918 -0.256", "O -2.279 0.488 2.153", "H -2.817 0.582 1.323", "H 3.225 -0.126 1.470", "H 3.440 0.508 -0.838", "H 3.454 -1.810 -0.232", "H 0.221 -2.375 2.138", "H 0.172 -3.535 0.243", "H 1.252 -1.046 -3.559", "H -0.692 -2.294 -2.931", "H 1.473 -3.041 -2.282", "H -0.899 2.143 -1.868", "H -3.628 0.096 -0.726", "H 0.691 3.569 0.774", "H 0.494 1.438 1.152", "H -2.436 -0.421 2.457", "H -2.550 1.215 -0.624", "H 1.623 3.154 1.927", "H -0.823 0.528 1.571"], "the products' complex": ["O 0.874 0.154 1.939", "Si 1.054 -0.885 0.683", "Si 3.103 -1.986 0.982", "As -0.831 -2.329 0.514", "Si 1.166 -0.232 -2.374", "O -2.134 1.594 -1.800", "O 1.093 -0.010 -0.733", "O -0.068 2.658 -0.308", "O -3.151 0.388 0.455", "O -1.336 1.679 1.990", "H -1.699 2.038 2.813", "H 3.068 -2.796 2.228", "H 4.238 -1.027 1.067", "H 3.343 -2.899 -0.167", "H -0.349 -3.228 1.646", "H -0.181 -3.177 -0.574", "H 2.415 -0.952 -2.720", "H 1.158 1.108 -3.000", "H -0.002 -1.020 -2.831", "H -1.401 2.076 -1.344", "H -2.795 -0.518 0.433", "H -2.688 2.284 -2.195", "H 0.515 1.883 -0.413", "H 0.041 0.694 2.021", "H -2.859 0.789 -0.401", "H -0.494 2.505 0.563", "H -2.080 1.210 1.525"]}, "run_times": ["search by a learned potential (OrbMol-v2) plus a model of solvation, 3 runs (27 atoms): 686 to 845 s each on 32 vCPUs (AMD EPYC, Intel Xeon).", "convergence of saddles, with the descents to their ends, by B3LYP-D4 in C-PCM water, in PySCF, 11 runs (27 atoms): 585 to 2,435 s each on 8 vCPUs (AMD EPYC, Intel Xeon).", "relaxation of the lowest candidates by B3LYP-D4 in C-PCM water, in PySCF, 7 runs (15 to 27 atoms): 220 to 625 s each on 8 vCPUs (AMD EPYC, Intel Xeon).", "vibrations by B3LYP-D4 in C-PCM water, in PySCF, 7 runs (27 atoms): 382 to 651 s each on 32 vCPUs (AMD EPYC).", "def2-TZVPD single points in PySCF, in four functionals in SMD water, and in ωB97M-V also in C-PCM and a vacuum, 16 runs (3 to 27 atoms): 18 to 1,382 s each on 4 vCPUs (AMD EPYC, Intel Xeon).", "search by a learned potential (OrbMol-v2) plus a model of solvation, 3 runs (13 to 15 atoms): 17 to 121 s each on 16 vCPUs (AMD EPYC, Intel Xeon).", "relaxation of the lowest candidates by B3LYP-D4 in C-PCM water, in PySCF, 4 runs (3 to 14 atoms): 17 to 130 s each on 4 vCPUs (AMD EPYC).", "vibrations by B3LYP-D4 in C-PCM water, in PySCF, 2 runs (14 to 15 atoms): 140 to 167 s each on 16 vCPUs (AMD EPYC).", "vibrations by B3LYP-D4 in C-PCM water, in PySCF, 3 runs (3 to 13 atoms): 7 to 184 s each on 4 vCPUs (AMD EPYC, Intel Xeon).", "search by a learned potential (OrbMol-v2) plus a model of solvation, 2 runs (3 to 4 atoms): 10 to 60 s each on 4 vCPUs (AMD EPYC)."]}